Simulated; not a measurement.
{"series": "Bi on P in InP", "what_changes": "the dopant's concentration, and with it the shape of its ordered array", "about": "These values are gathered from the members' own records, and the series may have further members that aren't given here. A pair of members is compared in the methods that have both. The methods disagree on it if two put it in opposite orders, each by more than any stated margin, and it's otherwise too close to tell if one is within that margin. Signs are counted likewise. A percentage is null where the mean size is within the margin. Agreement between methods doesn't show that they're right.", "quantities": [{"quantity": "free electrons for each dopant, with holes negative", "methods_and_checks": ["Plane-wave PAW calculations in VASP 6.6.1 (our patched build) of ordered supercells with the undoped lattice, on r²SCAN's structures (with rVV10 in a layered host), with no spin–orbit coupling. Our own script unfolds their bands onto the host's."], "members": [{"member": "1.56% of the P sites (3.1×10²⁰ cm⁻³)", "r²SCAN": 0.0, "TASK": 0.0, "LAK": 0.0}, {"member": "3.12% of the P sites (6.1×10²⁰ cm⁻³)", "HSE06": 0.0, "r²SCAN": 0.0, "TASK": 0.0, "LAK": 0.0}, {"member": "6.25% of the P sites (1.2×10²¹ cm⁻³)", "HSE06": 0.0, "r²SCAN": 0.0, "TASK": 0.0, "LAK": 0.0}], "agreement": {"margin": 0.15, "all methods": {"on_each_member's_sign": {"agree": 0, "disagree": 0, "too_close_to_tell": 3}, "on_each_pair's_order": {"agree": 0, "disagree": 0, "too_close_to_tell": 3}}, "TASK against r²SCAN": {"on_each_member's_sign": {"agree": 0, "disagree": 0, "too_close_to_tell": 3}, "on_each_pair's_order": {"agree": 0, "disagree": 0, "too_close_to_tell": 3}, "mean_difference": 0.0, "mean_absolute_difference_as_percent_of_the_mean_size": null, "mean_absolute_difference_in_changes_between_members_as_percent_of_their_mean_size": null}, "LAK against r²SCAN": {"on_each_member's_sign": {"agree": 0, "disagree": 0, "too_close_to_tell": 3}, "on_each_pair's_order": {"agree": 0, "disagree": 0, "too_close_to_tell": 3}, "mean_difference": 0.0, "mean_absolute_difference_as_percent_of_the_mean_size": null, "mean_absolute_difference_in_changes_between_members_as_percent_of_their_mean_size": null}, "HSE06 against r²SCAN": {"on_each_member's_sign": {"agree": 0, "disagree": 0, "too_close_to_tell": 2}, "on_each_pair's_order": {"agree": 0, "disagree": 0, "too_close_to_tell": 1}, "mean_difference": 0.0, "mean_absolute_difference_as_percent_of_the_mean_size": null, "mean_absolute_difference_in_changes_between_members_as_percent_of_their_mean_size": null}}}, {"quantity": "the gap between the cell's own filled and empty bands, at the undoped lattice, in eV", "methods_and_checks": ["Plane-wave PAW calculations in VASP 6.6.1 (our patched build) of ordered supercells with the undoped lattice, on r²SCAN's structures (with rVV10 in a layered host), with no spin–orbit coupling. Our own script unfolds their bands onto the host's. It's over the k-points that were run, and counts the dopant's own bands. It's negative where they overlap, and isn't given where the carriers are clearly free or a band is partly filled. "], "members": [{"member": "1.56% of the P sites (3.1×10²⁰ cm⁻³)", "r²SCAN": 1.006, "TASK": 1.727, "LAK": 1.493}, {"member": "3.12% of the P sites (6.1×10²⁰ cm⁻³)", "HSE06": 1.281, "r²SCAN": 0.973, "TASK": 1.684, "LAK": 1.455}, {"member": "6.25% of the P sites (1.2×10²¹ cm⁻³)", "HSE06": 1.208, "r²SCAN": 0.911, "TASK": 1.603, "LAK": 1.373}], "agreement": {"margin": 0.01, "all methods": {"on_each_member's_sign": {"agree": 3, "disagree": 0}, "on_each_pair's_order": {"agree": 3, "disagree": 0}}, "TASK against r²SCAN": {"on_each_member's_sign": {"agree": 3, "disagree": 0}, "on_each_pair's_order": {"agree": 3, "disagree": 0}, "mean_difference": 0.708, "mean_absolute_difference_as_percent_of_the_mean_size": 73.5, "mean_absolute_difference_in_changes_between_members_as_percent_of_their_mean_size": 30.5}, "LAK against r²SCAN": {"on_each_member's_sign": {"agree": 3, "disagree": 0}, "on_each_pair's_order": {"agree": 3, "disagree": 0}, "mean_difference": 0.477, "mean_absolute_difference_as_percent_of_the_mean_size": 49.5, "mean_absolute_difference_in_changes_between_members_as_percent_of_their_mean_size": 26.3}, "HSE06 against r²SCAN": {"on_each_member's_sign": {"agree": 2, "disagree": 0}, "on_each_pair's_order": {"agree": 1, "disagree": 0}, "mean_difference": 0.302, "mean_absolute_difference_as_percent_of_the_mean_size": 32.1, "mean_absolute_difference_in_changes_between_members_as_percent_of_their_mean_size": 17.7}}}, {"quantity": "the change in the gap between the host's band edges, at the undoped lattice, in eV", "methods_and_checks": ["Plane-wave PAW calculations in VASP 6.6.1 (our patched build) of ordered supercells with the undoped lattice, on r²SCAN's structures (with rVV10 in a layered host), with no spin–orbit coupling. Our own script unfolds their bands onto the host's. None of these functionals has the carriers' dynamical screening, which narrows a real doped crystal's gap, and only the hybrid has part of their exchange. The gap's narrowing by carriers missed our check: for Si in β-Ga₂O₃ and Zn in GaAs, HSE06 gave only about 12% of that inferred from measurements, and the meta-GGAs about 5%. For 11 isovalent dopants in tetrahedral hosts and In₂O₃, HSE06's change of gap, with the lattice free, always had the measured sign, and a median error of 0.02 eV, or 18% (15 to 34% in the meta-GGAs). It missed our check on the differences between one host's dopants. The array's shape matters. For 147 dopants in two shapes of cell, scaled to one concentration, r²SCAN's change of gap differed by a median of 0.012 eV (28% of it), and for one in ten by over 0.04 eV, or more than its own size. The edges are the host's own, at Γ and at Γ, and each is the mean of any states that the dopant splits, at one k-point of the cell. Its own states, a split-off one or another valley may lie further into the gap."], "members": [{"member": "1.56% of the P sites (3.1×10²⁰ cm⁻³)", "r²SCAN": -0.07, "TASK": -0.087, "LAK": -0.105}, {"member": "3.12% of the P sites (6.1×10²⁰ cm⁻³)", "HSE06": -0.112, "r²SCAN": -0.102, "TASK": -0.13, "LAK": -0.143}, {"member": "6.25% of the P sites (1.2×10²¹ cm⁻³)", "HSE06": -0.182, "r²SCAN": -0.165, "TASK": -0.211, "LAK": -0.225}], "agreement": {"margin": 0.01, "all methods": {"on_each_member's_sign": {"agree": 3, "disagree": 0}, "on_each_pair's_order": {"agree": 3, "disagree": 0}}, "TASK against r²SCAN": {"on_each_member's_sign": {"agree": 3, "disagree": 0}, "on_each_pair's_order": {"agree": 3, "disagree": 0}, "mean_difference": -0.0303, "mean_absolute_difference_as_percent_of_the_mean_size": 27.0, "mean_absolute_difference_in_changes_between_members_as_percent_of_their_mean_size": 30.5}, "LAK against r²SCAN": {"on_each_member's_sign": {"agree": 3, "disagree": 0}, "on_each_pair's_order": {"agree": 3, "disagree": 0}, "mean_difference": -0.0453, "mean_absolute_difference_as_percent_of_the_mean_size": 40.4, "mean_absolute_difference_in_changes_between_members_as_percent_of_their_mean_size": 26.3}, "HSE06 against r²SCAN": {"on_each_member's_sign": {"agree": 2, "disagree": 0}, "on_each_pair's_order": {"agree": 1, "disagree": 0}, "mean_difference": -0.0135, "mean_absolute_difference_as_percent_of_the_mean_size": 10.1, "mean_absolute_difference_in_changes_between_members_as_percent_of_their_mean_size": 11.1}}}, {"quantity": "the change in the gap once the lattice is free, in eV", "methods_and_checks": ["Plane-wave PAW calculations in VASP 6.6.1 (our patched build) of ordered supercells with the undoped lattice, on r²SCAN's structures (with rVV10 in a layered host), with no spin–orbit coupling. Our own script unfolds their bands onto the host's. None of these functionals has the carriers' dynamical screening, which narrows a real doped crystal's gap, and only the hybrid has part of their exchange. The gap's narrowing by carriers missed our check: for Si in β-Ga₂O₃ and Zn in GaAs, HSE06 gave only about 12% of that inferred from measurements, and the meta-GGAs about 5%. For 11 isovalent dopants in tetrahedral hosts and In₂O₃, HSE06's change of gap, with the lattice free, always had the measured sign, and a median error of 0.02 eV, or 18% (15 to 34% in the meta-GGAs). It missed our check on the differences between one host's dopants. The array's shape matters. For 147 dopants in two shapes of cell, scaled to one concentration, r²SCAN's change of gap differed by a median of 0.012 eV (28% of it), and for one in ten by over 0.04 eV, or more than its own size. The edges are the host's own, at Γ and at Γ, and each is the mean of any states that the dopant splits, at one k-point of the cell. Its own states, a split-off one or another valley may lie further into the gap. To that is added the undoped host's change of gap, in r²SCAN, under the strain that would free the doped cell."], "members": [{"member": "1.56% of the P sites (3.1×10²⁰ cm⁻³)", "r²SCAN": -0.106, "TASK": -0.123, "LAK": -0.142}, {"member": "3.12% of the P sites (6.1×10²⁰ cm⁻³)", "HSE06": -0.185, "r²SCAN": -0.175, "TASK": -0.202, "LAK": -0.216}, {"member": "6.25% of the P sites (1.2×10²¹ cm⁻³)", "HSE06": -0.327, "r²SCAN": -0.31, "TASK": -0.356, "LAK": -0.37}], "agreement": {"margin": 0.01, "all methods": {"on_each_member's_sign": {"agree": 3, "disagree": 0}, "on_each_pair's_order": {"agree": 3, "disagree": 0}}, "TASK against r²SCAN": {"on_each_member's_sign": {"agree": 3, "disagree": 0}, "on_each_pair's_order": {"agree": 3, "disagree": 0}, "mean_difference": -0.03, "mean_absolute_difference_as_percent_of_the_mean_size": 15.2, "mean_absolute_difference_in_changes_between_members_as_percent_of_their_mean_size": 14.2}, "LAK against r²SCAN": {"on_each_member's_sign": {"agree": 3, "disagree": 0}, "on_each_pair's_order": {"agree": 3, "disagree": 0}, "mean_difference": -0.0457, "mean_absolute_difference_as_percent_of_the_mean_size": 23.2, "mean_absolute_difference_in_changes_between_members_as_percent_of_their_mean_size": 11.8}, "HSE06 against r²SCAN": {"on_each_member's_sign": {"agree": 2, "disagree": 0}, "on_each_pair's_order": {"agree": 1, "disagree": 0}, "mean_difference": -0.0135, "mean_absolute_difference_as_percent_of_the_mean_size": 5.6, "mean_absolute_difference_in_changes_between_members_as_percent_of_their_mean_size": 5.2}}}, {"quantity": "the lattice's mean linear strain over the dopants' density, in Å³", "methods_and_checks": ["r²SCAN in VASP 6.6.1 (our patched build): the stress of an ordered supercell, relaxed at the undoped lattice, over the host's stiffness. Against measured lattices, for 17 dopants in Si, Ge, diamond, GaAs, GaSb and two oxides, the median error in the strain over the dopants' density was 0.25 Å³, or 9%, with every sign right, which passed our check. In those oxides, Nb's in SrTiO₃ was 1% too large, and Sn's in In₂O₃ 37% too small. It has no layered host."], "members": [{"member": "1.56% of the P sites (3.1×10²⁰ cm⁻³)", "r²SCAN": 6.8}, {"member": "3.12% of the P sites (6.1×10²⁰ cm⁻³)", "r²SCAN": 6.76}, {"member": "6.25% of the P sites (1.2×10²¹ cm⁻³)", "r²SCAN": 6.75}]}]}